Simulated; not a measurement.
{"formula": "Sr3CaNb2O9", "space_group": "P2_1/c", "property": "electric field gradients and quadrupole couplings", "method": {"name": "r²SCAN", "program": "dft", "known_error": "In our tests on 74 crystals, 83 quadrupole couplings of various elements lay typically 10% from the measured ones, and within 25% four times in five, though small ones can be far off."}, "notes": ["The gradients are for atoms at rest. Vzz is the tensor's principal value of largest size. A coupling is the size of eQVzz/h, for the isotope's tabulated quadrupole moment Q (Stone, IAEA, INDC(NDS)-0833, 2021). A site's number counts its element's sites in the structure's order.", "The remaining notes are on the crystal's structure and ground state.", "In a wide-gap oxide of Ti, V, Nb, Ta, Mo or W, the gap in r²SCAN is typically 0 to 15% below the measured edge of absorption, by our tests."], "caution": "Some of these results are doubtful; see the notes after them.", "structure": {"cell": {"a": 14.235, "b": 5.816, "c": 9.972, "beta": 90.26}, "sites": [["Sr", "4e", 0.0863, 0.0376, 0.3362], ["Sr", "4e", 0.2523, 0.5334, 0.5088], ["Sr", "4e", 0.4077, 0.034, 0.667], ["Ca", "2a", 0, 0, 0], ["Ca", "2b", 0.5, 0, 0], ["Nb", "4e", 0.1627, 0.5057, 0.172], ["Nb", "4e", 0.3366, 0.0031, 0.3388], ["O", "4e", 0.0648, 0.1875, 0.6042], ["O", "4e", 0.0927, 0.7212, 0.6353], ["O", "4e", 0.1197, 0.0245, 0.8529], ["O", "4e", 0.2268, 0.5152, 0.9878], ["O", "4e", 0.2507, 0.2156, 0.2202], ["O", "4e", 0.2728, 0.7244, 0.2435], ["O", "4e", 0.3794, 0.2287, 0.9325], ["O", "4e", 0.4037, 0.6998, 0.9557], ["O", "4e", 0.435, 0.0211, 0.21]], "relaxed_in": "r²SCAN", "starting_structure": "a guess, made by putting other elements into another crystal's structure, and relaxing or resizing it with learned potentials"}, "values": {"sites": {"Sr1": {"Vzz_1e21_V_per_m2": -5.61, "asymmetry": 0.61, "isotope": "87Sr", "quadrupole_coupling_size_MHz": 41.4, "highest_NQR_line_MHz": 6.68}, "Sr2": {"Vzz_1e21_V_per_m2": -3.35, "asymmetry": 0.88, "isotope": "87Sr", "quadrupole_coupling_size_MHz": 24.7, "highest_NQR_line_MHz": 3.84}, "Sr3": {"Vzz_1e21_V_per_m2": -4.29, "asymmetry": 0.54, "isotope": "87Sr", "quadrupole_coupling_size_MHz": 31.6, "highest_NQR_line_MHz": 5.14}, "Ca1": {"Vzz_1e21_V_per_m2": -1.33, "asymmetry": 0.73, "isotope": "43Ca", "quadrupole_coupling_size_MHz": 1.31, "highest_NQR_line_MHz": 0.265}, "Ca2": {"Vzz_1e21_V_per_m2": -1.61, "asymmetry": 0.53, "isotope": "43Ca", "quadrupole_coupling_size_MHz": 1.59, "highest_NQR_line_MHz": 0.33}, "Nb1": {"Vzz_1e21_V_per_m2": -4.94, "asymmetry": 0.16, "Vzz_axis": "towards a neighbouring O", "isotope": "93Nb", "quadrupole_coupling_size_MHz": 38.3, "highest_NQR_line_MHz": 6.36}, "Nb2": {"Vzz_1e21_V_per_m2": 4.1, "asymmetry": 0.09, "Vzz_axis": "at 14° to its shortest bond (to O)", "isotope": "93Nb", "quadrupole_coupling_size_MHz": 31.7, "highest_NQR_line_MHz": 5.28}, "O1": {"Vzz_1e21_V_per_m2": -1.32, "asymmetry": 0.83, "isotope": "17O", "quadrupole_coupling_size_MHz": 0.814, "highest_NQR_line_MHz": 0.221}, "O2": {"Vzz_1e21_V_per_m2": 1.26, "asymmetry": 0.43, "isotope": "17O", "quadrupole_coupling_size_MHz": 0.777, "highest_NQR_line_MHz": 0.225}, "O3": {"Vzz_1e21_V_per_m2": 1.12, "asymmetry": 0.77, "isotope": "17O", "quadrupole_coupling_size_MHz": 0.693, "highest_NQR_line_MHz": 0.19}, "O4": {"Vzz_1e21_V_per_m2": 1.61, "asymmetry": 0.17, "isotope": "17O", "quadrupole_coupling_size_MHz": 0.999, "highest_NQR_line_MHz": 0.298}, "O5": {"Vzz_1e21_V_per_m2": -2.16, "asymmetry": 0.82, "isotope": "17O", "quadrupole_coupling_size_MHz": 1.33, "highest_NQR_line_MHz": 0.363}, "O6": {"Vzz_1e21_V_per_m2": 1.53, "asymmetry": 0.43, "isotope": "17O", "quadrupole_coupling_size_MHz": 0.946, "highest_NQR_line_MHz": 0.275}, "O7": {"Vzz_1e21_V_per_m2": 1.45, "asymmetry": 0.52, "isotope": "17O", "quadrupole_coupling_size_MHz": 0.895, "highest_NQR_line_MHz": 0.256}, "O8": {"Vzz_1e21_V_per_m2": 1.32, "asymmetry": 0.98, "isotope": "17O", "quadrupole_coupling_size_MHz": 0.82, "highest_NQR_line_MHz": 0.218}, "O9": {"Vzz_1e21_V_per_m2": -1.06, "asymmetry": 0.54, "isotope": "17O", "quadrupole_coupling_size_MHz": 0.657, "highest_NQR_line_MHz": 0.188}}}, "ground_state": {"method": "r²SCAN", "program": "dft", "energy_above_hull_meV_per_atom": 0, "magnetic_order": "none"}, "notes_on_the_results": {"notes": ["By Löwdin's projections, Nb1's d orbitals hold 3.07 electrons, and dxy + dx²−y² − (dxz + dyz)/2 − dz² is −0.03, with z along the axis of Vzz; Nb2's d orbitals hold 3.07 electrons, and dxy + dx²−y² − (dxz + dyz)/2 − dz² is +0.02, with z along the axis of Vzz. These counts move charge from anions to cations, so they compare only between sites with like neighbours, and to about 0.03 electron. A positive imbalance makes Vzz more positive, but uneven p orbitals, which aren't counted, often outweigh it.", "Where the asymmetry is near 1, Vzz's sign and axis say little."]}, "run_times": {"this_property": ["r²SCAN single point with electric field gradients (60 atoms, 48 k-points): 31 s on 16 vCPUs (Intel Xeon).", "r²SCAN single point (60 atoms, 48 k-points): 41 s on 16 vCPUs (AMD EPYC).", "Together these used 19 vCPU-minutes."]}}